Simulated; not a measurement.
{"formula": "AlTe", "space_group": "C2/m", "property": "lattice thermal conductivity", "of": {"temperature_K": 600}, "method": {"name": "the phonons' Boltzmann equation with three-phonon, four-phonon and isotope scattering, and wave-like tunnelling between branches, on forces from r²SCAN+rVV10", "program": "The DFT code, phono3py 4.13 and FourPhonon 1.3, with our own scripts for the force constants", "known_error": "In our test of r²SCAN+rVV10 near 300 K on 14 crystals of layers or chains, and none of molecules, it was typically a factor of 1.4 from the measured value, and mostly too high."}, "notes": ["The conductivity is a mean over directions, for the perfect lattice as it is at 0 K, whether or not that survives to this temperature.", "The force constants were fitted to the forces in 118 randomly displaced supercells, with Born charges found by perturbation theory with r²SCAN.", "Across weak bonds the value is the least sure: in three layered crystals, other random supercells moved it by 11 to 24%, and the ratio of the best direction to the worst by up to 37%.", "The strongest bonds set the cubic forces' share, which says little of a loosely held atom.", "The carriers' medians are weighted by the heat that each mode carries, and that of the free path needn't be the product of the other two. These medians follow whichever modes still carry the heat, so more scattering can raise them.", "The carriers' speed along a direction is only its part that way, and the figures that name no direction are of the mean.", "Branches are counted from the lowest at each wavevector.", "The phonons' mesh has 714 wavevectors, and a listed mode's share of the heat is that of all its equivalent wavevectors together. The modes nearest Γ also stand for the longer waves that the mesh misses, so their shares, and those of the lowest frequencies, depend on the mesh. The four-phonon rates are sampled at random, so the lifetime and share of a mode that is scattered mostly that way can be far off.", "Tunnelling between branches is in the conductivity, and is left out of the shares of the heat and of the medians.", "An element's sites are numbered in the order in which the structure lists them.", "Wavevectors q are in the reciprocal axes of the conventional cell.", "The values leave out spin–orbit coupling.", "The remaining notes are on the crystal's structure and ground state.", "The gap in r²SCAN+rVV10 is typically 20 to 30% too narrow, by our tests."], "values": {"conductivity_W_per_m_K": 2.7, "conductivity_by_axis_W_per_m_K": {"a": 0.96, "b": 5.4, "c": 1.2}, "principal_conductivities_W_per_m_K": [0.53, 2.1, 5.4], "isotopically_pure_conductivity_W_per_m_K": 2.7, "conductivity_in_100_nm_grains_W_per_m_K": 1.9, "conductivity_by_axis_within_one_100_nm_grain_W_per_m_K": {"a": 0.64, "b": 4.0, "c": 0.84}, "frequency_below_which_heat_is_carried_in_100_nm_grains_cm-1": {"50%": 48, "90%": 90}, "percent_of_heat_by_the_lowest_three_branches_in_100_nm_grains": 47, "lattice_thermal_diffusivity_mm2_per_s": 2.1, "isochoric_heat_capacity_MJ_per_m3_K": 1.29, "heat_carriers": {"median_free_path_nm": 25, "median_speed_km_per_s": 1.6, "median_lifetime_ps": 14, "percent_of_heat_capacity_that_carries_half_the_heat": 2.5}, "heat_carriers_along_the_best_direction": {"median_speed_km_per_s": 1.4, "median_lifetime_ps": 13, "percent_of_heat_capacity_that_carries_half_the_heat": 2.5}, "heat_carriers_along_the_worst_direction": {"median_speed_km_per_s": 0.7, "median_lifetime_ps": 19, "percent_of_heat_capacity_that_carries_half_the_heat": 0.47}, "frequency_below_which_heat_is_carried_cm-1": {"50%": 40, "90%": 84}, "percent_of_heat_by_frequency_cm-1": {"0 to 10": 4, "10 to 20": 16, "20 to 30": 18, "30 to 40": 13, "40 to 50": 12, "50 to 60": 8, "60 to 70": 8, "70 to 80": 9, "80 to 90": 6, "90 to 100": 4, "over 100": 4}, "percent_of_heat_by_branch": {"1": 14, "2": 23, "3": 20, "4": 6, "5": 5, "6": 5, "7 to 36": 27}, "modes_that_carry_the_most_heat": [{"branch": 3, "at": "q = (0, 1/17, 1/7)", "equivalent_wavevectors": 4, "frequency_cm-1": 23, "speed_km_per_s": 3.7, "lifetime_ps": 66, "percent_of_heat": 3.4}, {"branch": 2, "at": "q = (0, 0, 1/7)", "equivalent_wavevectors": 2, "frequency_cm-1": 7, "speed_km_per_s": 2.0, "lifetime_ps": 370, "percent_of_heat": 3.0}, {"branch": 3, "at": "q = (0, 1/17, 0)", "equivalent_wavevectors": 2, "frequency_cm-1": 20, "speed_km_per_s": 4.0, "lifetime_ps": 72, "percent_of_heat": 2.6}, {"branch": 2, "at": "q = (1/3, 1/17, 0)", "equivalent_wavevectors": 4, "frequency_cm-1": 16, "speed_km_per_s": 2.0, "lifetime_ps": 84, "percent_of_heat": 1.5}, {"branch": 3, "at": "q = (0, 0, 1/7)", "equivalent_wavevectors": 2, "frequency_cm-1": 17, "speed_km_per_s": 3.6, "lifetime_ps": 50, "percent_of_heat": 1.3}, {"branch": 3, "at": "q = (1/3, 1/17, −1/7)", "equivalent_wavevectors": 4, "frequency_cm-1": 24, "speed_km_per_s": 3.5, "lifetime_ps": 25, "percent_of_heat": 1.3}, {"branch": 3, "at": "q = (1/3, 1/17, 0)", "equivalent_wavevectors": 4, "frequency_cm-1": 27, "speed_km_per_s": 3.4, "lifetime_ps": 20, "percent_of_heat": 1.0}, {"branch": 3, "at": "q = (1/3, 0, 0)", "equivalent_wavevectors": 2, "frequency_cm-1": 18, "speed_km_per_s": 2.8, "lifetime_ps": 44, "percent_of_heat": 1.0}], "heat_capacity_weighted_anharmonic_linewidth_percent_of_frequency": 1.7, "cubic_forces_at_classical_thermal_displacements_percent_of_harmonic": 25, "four_phonon_percent_of_heat_carrying_phonons_scattering": 16, "tunnelling_percent_of_conductivity": 3}, "structure": {"cell": {"a": 17.989, "b": 4.093, "c": 10.701, "beta": 106.44}, "sites": [["Al", "4i", 0.0656, 0, 0.0864], ["Al", "4i", 0.255, 0, 0.6962], ["Al", "4i", 0.3592, 0, 0.5782], ["Te", "4i", 0.0451, 0, 0.3265], ["Te", "4i", 0.3432, 0, 0.3234], ["Te", "4i", 0.344, 0, 0.9431]], "relaxed_in": "r²SCAN+rVV10", "starting_structure": "a calculated one from the Alexandria database"}, "ground_state": {"method": "r²SCAN+rVV10", "program": "dft", "energy_above_hull_meV_per_atom": 3, "magnetic_order": "none"}, "notes_on_the_results": {"notes": ["The direction of the lowest principal value lies 32° from a.", "The conductivity would be 26% higher without four-phonon scattering, and 11% lower in the relaxation-time approximation.", "Our own correction for the longest sound waves, which phono3py's mesh samples poorly, gives 8% of the conductivity.", "The grains' walls are taken to scatter every phonon. The conductivity in grains includes 0.08 W/(m K) of tunnelling, which was calculated again with the walls' scattering added to the modes' widths. The values by axis within one grain include tunnelling.", "By the fitted force constants, the lowest optical mode at Γ is 43 cm⁻¹, moving the atoms mostly along a, with 86% of its kinetic energy on Te (43% on Te1 and 26% on Te2) and 14% on Al; and the lowest mode of the waves that double the cell, at q = (0, 0, 1/2), is 10 cm⁻¹, with 86% of its kinetic energy on Te (44% on Te3 and 25% on Te1) and 14% on Al. Under 40 cm⁻¹ the fit can be off by tens of cm⁻¹, and can hide a weak instability. A mode can be low because its atoms are heavy, so these shares needn't show which atom is held most loosely.", "A separate calculation of its harmonic spectrum, by frozen waves, found no imaginary mode at its own wavevectors.", "The remaining notes are on the crystal's structure and ground state.", "An estimate puts this formula's other structure higher. It rests on a stored DFT result in the DFT code's r²SCAN, shifted by a fit to the scale of the DFT code's r²SCAN+rVV10. Only the shift depends on a structure that a learned potential relaxed."]}, "run_times": {"this_property": ["Drawing of randomly displaced supercells: 1 s on 4 vCPUs (AMD EPYC).", "r²SCAN+rVV10 single point, 122 runs: from 5 s (48 atoms, 4 k-points) to 47 s (60 atoms, 2×2×2 k-mesh) on 16 vCPUs, summing to 25 min.", "r²SCAN DFPT permittivity and Born charges with their ground state (12 atoms, 60 k-points, further k-points of its own for the field's response): 26 s on 16 vCPUs (AMD EPYC).", "phono3py and FourPhonon, phonon Boltzmann transport with three-phonon scattering and randomly sampled four-phonon processes, after a fit of force constants to given forces (12 atoms, 714 three-phonon q-points): 6.8 min on 16 vCPUs (Intel Xeon).", "Together these used 8.6 vCPU-hours."]}}